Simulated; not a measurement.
{"material": "amorphous Si₃₆Al₃₅Y₂₉ oxide", "nominal_atomic_percent": {"Al": 13.06, "O": 62.69, "Si": 13.43, "Y": 10.82}, "how_its_cells_were_made": "The learned potential PET-MAD-S 1.6 cooled 6 melts of about 100 atoms (starting temperature 3600 to 4000 K) at 79 to 89 K/ps, with its pressure corrected to DFT's, to 45% of their starting temperature, and then to 300 K in a few ps. VASP, in r²SCAN+rVV10 without spin, then relaxed each glass's atoms and volume at 0 K. Springs kept the hot anions from pairing. So fast a quench leaves more disorder than a real glass has, and the composition may really crystallise or unmix.", "cell": "Number 2 of 6. One cell's values scatter about the glass's.", "atoms_in_the_cell": {"Al": 13, "O": 64, "Si": 14, "Y": 11}, "structure": {"method": "A learned potential's quench, last relaxed in r²SCAN+rVV10 by our DFT code.", "cubic_cell_side_angstrom": 10.971, "positions_angstrom": {"Al": [[6.38, 10.48, 4.68], [6.26, 4.2, 8.57], [4.46, 4.69, 10.33], [1.38, 8.72, 4.75], [1.32, 6.3, 0.56], [10.24, 4.48, 4.01], [3.89, 6.3, 7.44], [8.82, 8.92, 0.09], [7.62, 1.66, 7.38], [4.06, 6.4, 1.79], [4.63, 1.12, 2.92], [7.08, 3.55, 0.74], [6.02, 7.49, 10.37]], "O": [[10.66, 6.35, 7.78], [0.12, 8.2, 3.63], [0.7, 3.33, 4.22], [1.17, 7.98, 1.1], [6.33, 2.87, 7.47], [8.88, 3.87, 4.91], [6.95, 6.29, 3.78], [7.75, 5.04, 8.48], [6.24, 0.8, 3.48], [1.89, 2.61, 1.74], [7.76, 1.15, 5.66], [9.57, 8.75, 1.68], [0.45, 3.97, 6.83], [3.02, 8.47, 4.34], [4.78, 8.77, 10.41], [3.89, 10.49, 2.68], [6.96, 0.23, 8.13], [3.14, 2.56, 7.89], [8.14, 10.51, 10.94], [0.97, 7.89, 6.25], [10.7, 5.57, 0.61], [5.3, 6.5, 6.44], [5.64, 9.05, 4.04], [8.1, 9.79, 4.71], [2.77, 3.81, 5.51], [8.76, 1.94, 9.89], [2.87, 0.88, 10.94], [1.19, 1.59, 6.2], [1.12, 10.43, 4.86], [10.14, 0.99, 0.89], [10.0, 8.26, 9.86], [6.27, 8.99, 6.81], [5.94, 3.8, 4.74], [3.48, 7.83, 8.16], [3.12, 3.59, 10.6], [4.44, 2.3, 1.57], [9.5, 0.95, 3.85], [2.21, 5.82, 7.06], [1.18, 10.32, 7.58], [4.07, 8.11, 2.03], [9.98, 10.89, 6.32], [2.5, 5.6, 1.65], [9.92, 3.5, 2.39], [9.17, 2.49, 7.56], [10.23, 4.19, 9.23], [4.94, 6.16, 0.23], [4.58, 5.39, 3.12], [1.71, 6.25, 9.84], [7.65, 1.95, 1.19], [6.39, 7.28, 8.68], [3.7, 1.95, 4.11], [7.63, 7.6, 0.03], [6.68, 4.06, 2.37], [9.57, 5.82, 2.92], [2.41, 9.52, 9.72], [4.41, 10.35, 8.3], [10.78, 5.8, 5.2], [5.99, 3.79, 10.32], [0.49, 2.03, 9.12], [7.97, 6.97, 6.35], [4.56, 5.03, 8.59], [8.39, 4.73, 0.52], [5.32, 0.23, 6.01], [0.94, 10.22, 2.07]], "Si": [[9.61, 4.89, 1.58], [5.79, 10.42, 7.38], [4.19, 9.01, 3.4], [3.08, 2.31, 0.68], [1.31, 3.15, 5.76], [8.67, 1.01, 0.29], [0.71, 6.29, 6.48], [0.63, 0.06, 6.24], [0.14, 8.8, 2.11], [6.54, 7.37, 7.05], [6.09, 4.97, 3.62], [8.95, 0.16, 5.12], [9.95, 2.61, 9.01], [3.86, 9.04, 9.12]], "Y": [[2.29, 0.85, 8.77], [0.86, 8.21, 8.65], [9.15, 6.14, 9.8], [2.93, 3.82, 3.3], [7.75, 2.46, 3.62], [9.17, 4.73, 6.85], [4.52, 2.52, 6.1], [1.56, 4.23, 8.78], [8.61, 7.48, 4.21], [0.26, 1.36, 2.58], [2.76, 9.72, 0.91]]}}, "density": {"method": "The volume that VASP's r²SCAN+rVV10 gave after the learned potential's quench.", "known_error": "It was 4% from the measured density (root mean square) in 45 oxide glasses and dense films.", "g_per_cm3": 3.45}, "thermal_conductivity": {"method": "Calculated by the harmonic theory of Allen and Feldman, in r²SCAN+rVV10 without spin, by our plane-wave PAW DFT code. That relaxed the cell's atoms again at its volume, to 0.003 eV/Å, and found its force constants by perturbation theory, at 500 eV and Γ. They were interpolated to 4×4×4 wavevectors, with the long-ranged forces of the Born charges. A mode's diffusivity sums its couplings to the others by the heat flux, and we gave that sum's delta function a Gaussian's standard deviation of 1.3 meV, which is four spacings of the lower half of the modes. The modes have Bose–Einstein statistics, and the structure is frozen at every temperature. Anharmonicity, the long free paths of sound waves, any electrons' heat and a film's interfaces are left out.", "known_error": "It usually reads low, and it failed its check on films. For about 55 bulk oxide glasses at room temperature, it gave a median 0.8 of the measured value, and 0.65 to 1.1 for eight in ten. About a quarter of those were measured as diffusivities, which we multiplied by our own heat capacities. For 19 oxide and nitride films the median was 0.8 too, but that range was 0.5 to 1.6, and it predicted the changes between one laboratory's films no better than assuming none. In–Zn and In–Ga–Zn oxides read 0.45 to 0.75, and no oxide of Hf or Zr could be checked. Other temperatures are nearly unchecked, and the cold values can be much lower still, as Si₃N₄'s was at 100 K.", "at_300_k_w_per_m_k": 0.874, "along_x_y_and_z_at_300_k_w_per_m_k": [0.853, 0.911, 0.86], "by_temperature_w_per_m_k": {"100 K": 0.437, "150 K": 0.609, "200 K": 0.728, "250 K": 0.812, "300 K": 0.874, "400 K": 0.956, "500 K": 1.0, "600 K": 1.04}}, "dielectric_response": {"method": "Perturbation theory in r²SCAN+rVV10 by our DFT code, on a shifted 2×2×2 mesh, with the ions' part from the harmonic modes at Γ. One soft mode can dominate that part in a cell.", "known_error": "These weren't themselves checked against measurements. In 356 oxide cells both constants were a median 2% above those of a method in VASP, whose static constant erred by about 25% against measured oxides. That one was 1.6 to 1.8 times too high for five of nine films with much La or Zr, and only 0.4 to 0.6 of the four highest measured constants, those of Nb₂O₅, SrTa₂O₆, LaLuO₃ and a bismuth borate.", "electronic_dielectric_constant": 2.84, "static_dielectric_constant": 9.18, "mean_born_charges_e": {"Al": 2.73, "O": -1.86, "Si": 3.14, "Y": 3.61}}, "run_times": ["r²SCAN+rVV10 relaxation, perturbation theory with a field and Allen–Feldman sums in our DFT code (102 atoms): 514 s on 16 vCPUs (AMD EPYC)."]}